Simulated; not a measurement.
{"formula": "Co2B", "space_group": "I4/mcm", "property": "relaxed structure and ground state", "method": {"name": "LDA", "program": "dft", "in_general": "The crystal is relaxed with density functional theory in a plane-wave PAW code, using LDA, the local density approximation, with spin. DFT starts from a learned potential's guess (PET-MAD or PET-OMat) where that lies near the starting structure, and from the starting structure too where the guess goes far. A few collinear magnetic orders are tried wherever a moment survives, and the relaxation keeps the starting symmetry unless such an order lowers it. All this is at 0 K, for perfectly ordered crystals, without zero-point energy, spin–orbit coupling, a Hubbard U or long-range dispersion forces.", "caveats": ["Its PAW files were made for PBE, and in tests two programs' LDA formation energies typically differed by 0.01 eV per atom, and by 0.02 in oxides."]}, "values": {"volume_Å3_per_atom": 8.12, "density_g_per_cm3": 8.77, "formation_energy_eV_per_atom": -0.332, "band_gap_eV": 0.0, "magnetic_order": "ferromagnetic", "net_spin_moment_μB_per_formula_unit": 1.52, "largest_atomic_spin_moment_μB": 0.78}, "structure": {"cell": {"a": 4.862, "c": 4.123}, "sites": [["Co", "8h", 0.1658, 0.6658, 0], ["B", "4a", 0, 0, 0.25]], "relaxed_in": "LDA", "starting_structure": "a measured one from the Crystallography Open Database", "before_relaxation": {"space_group": "I4/mcm", "cell": {"a": 5.016, "c": 4.22}, "sites": [["Co", "8h", 0.1663, 0.6663, 0], ["B", "4a", 0, 0, 0.25]]}}, "measured": ["Measured at an unlisted temperature: a = 5.016 Å and c = 4.220 Å (Anisotropy in single-crystal refractory compounds, Proceedings of an international symposium 1, 3, 1968; COD 1511063). The relaxed volume is 8.2% smaller. In the measured cell, the relaxed fractional coordinates put every atom within 0.01 Å of its measured place."], "notes_on_the_results": {"notes": ["Relaxed Co₂B: space group I4/mcm, 6 atoms in the primitive cell, 8.12 Å³ per atom, 8.77 g/cm³", "Neighbours: Co has 4 B at 2.09 Å and 11 Co at 2.28 to 2.62 Å. B has 2 B at 2.06 Å and 8 Co at 2.09 Å.", "Formation energy: −0.332 eV per atom, from ferromagnetic hcp Co (space group P6_3/mmc) and α-rhombohedral B (space group R-3m).", "Magnetism: ferromagnetic, with a net moment of 1.52 μB per formula unit (μ₀M = 0.726 T). The moments within atomic spheres, whose radii are about 0.4 of each atom's shortest bond and so grow with it, are Co 0.78, B −0.04 μB.", "This is the lowest state found from 11 collinear starts. On the structure relaxed from parallel spins, rougher runs with fewer k-points give the states these energies in meV per Co, by the share of Co–Co pairs that are opposed: parallel, 0; none at 2.28 Å, half at 2.36 Å and half at 2.57 Å (0.2 to 0.8 μB on Co), +27; none at 2.28 Å, half at 2.36 Å and none at 2.57 Å (0.5 μB on Co), +29; none at 2.28 Å, none at 2.36 Å and all at 2.57 Å (0.4 μB on Co), +34; all at 2.28 Å, none at 2.36 Å and half at 2.57 Å (0.2 μB on Co), +40. With each relaxed and with the full k-points, the best other state lies 26 meV per Co higher. The list leaves out further states, from +37 up.", "Band gap (LDA): none, so it is a metal. The density of states at the Fermi level, averaged over about 0.1 eV, is 1.02 per eV per atom. Its spin polarisation is 45%, in favour of the minority spin."]}, "run_times": {"this_calculation": ["LDA single point, 13 runs: from 5 s (6 atoms, 192 k-points, spin-polarised) to 30 s (12 atoms, 360 k-points, spin-polarised, light settings) on 4 vCPUs (Intel Xeon), summing to 3.4 min.", "LDA single point (12 atoms, 1,029 k-points, spin-polarised): 25 s on 16 vCPUs (Intel Xeon).", "LDA relaxation (6 atoms, 9×9×9 k-mesh, spin-polarised, 5 steps): 20 s on 4 vCPUs (Intel Xeon).", "LDA relaxation, 4 runs (12 atoms, spin-polarised): from 9 s (384 k-points, 7 steps) to 41 s (420 k-points, 5 steps) on 16 vCPUs, summing to 69 s.", "LDA single point, 2 runs (6 atoms, 9×9×9 k-mesh, spin-polarised, light settings): 14 to 44 s each on 4 vCPUs (Intel Xeon).", "LDA single point (6 atoms, 9×9×9 k-mesh, spin-polarised, light settings): 20 s on 16 vCPUs (Intel Xeon).", "LDA single point with band energies (6 atoms, 12×12×12 k-mesh, bands at 349 k-points, spin-polarised): 21 s on 4 vCPUs (Intel Xeon).", "Together these used 50 vCPU-minutes."]}}